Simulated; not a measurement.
{"formula": "Bi2Te3", "space_group": "R-3m", "property": "relaxed structure and ground state", "method": {"name": "MS2", "program": "VASP 6.6.1", "in_general": "The crystal is relaxed with density functional theory in VASP, a plane-wave PAW code, using MS2, a meta-GGA functional, with spin. DFT starts from a learned potential's guess (PET-MAD or PET-OMat) where that lies near the starting structure, and from the starting structure too where the guess goes far. A few collinear magnetic orders are tried wherever a moment survives, and the relaxation keeps the starting symmetry unless such an order lowers it. All this is at 0 K, for perfectly ordered crystals, without zero-point energy, spin–orbit coupling, a Hubbard U or long-range dispersion forces. VASP gives the energies, forces and stresses, and our own optimiser moves the atoms and the cell, with the stress corrected for the finite cutoff. In our tests, runs on one structure settled in states up to 0.17 eV per atom apart, and volumes were up to 8% too small.", "caveats": ["Spin–orbit coupling, which is left out, may narrow or close this gap. In our tests on 266 insulators with bismuth, pooled over methods from PBE and r²SCAN to hybrids and G₀W₀, it took 0.45 eV off the gap in the median, and up to 1.7."]}, "values": {"volume_Å3_per_atom": 34.96, "density_g_per_cm3": 7.61, "formation_energy_eV_per_atom": -0.206, "band_gap_eV": 0.62, "least_direct_gap_eV": 0.62, "magnetic_order": "none"}, "structure": {"cell": {"a": 4.368, "c": 31.734}, "sites": [["Bi", "6c", 0, 0, 0.3971], ["Te", "3a", 0, 0, 0], ["Te", "6c", 0, 0, 0.2156]], "relaxed_in": "MS2", "starting_structure": "a measured one from the Crystallography Open Database", "before_relaxation": {"space_group": "R-3m", "cell": {"a": 4.395, "c": 30.44}, "sites": [["Bi", "6c", 0, 0, 0.4005], ["Te", "3a", 0, 0, 0], ["Te", "6c", 0, 0, 0.2097]]}}, "measured": ["Measured at an unlisted temperature: a = 4.395 Å and c = 30.440 Å (Feutelais et al., Materials Research Bulletin, 1993; COD 9012064). The relaxed volume is 3.0% larger. In the measured cell, the relaxed fractional coordinates put every atom within 0.18 Å of its measured place."], "notes_on_the_results": {"notes": ["Relaxed Bi₂Te₃: space group R-3m, 5 atoms in the primitive cell, 34.96 Å³ per atom, 7.61 g/cm³", "Neighbours: Bi has 6 Te (3 at 3.05 and 3 at 3.23 Å) [BiTe₆ octahedron, angles 85 to 92°]. Te1 has 6 Bi at 3.23 Å. Te2 has 3 Bi at 3.05 Å.", "The strongest bonds, judged by their lengths, form layers, and the shortest contact between those is Te–Te at 4.00 Å.", "DFT ends in this structure both from the starting structure and from a learned potential's guess.", "Formation energy: −0.206 eV per atom, from rhombohedral Bi (space group R-3m) and trigonal Te (space group P3_121).", "Magnetism: no moments survive from a start with parallel spins.", "Band gap (MS2): 0.62 eV, direct, at Γ. Spin–orbit coupling, which is left out, may narrow or close this gap. In our tests on 266 insulators with bismuth, pooled over methods from PBE and r²SCAN to hybrids and G₀W₀, it took 0.45 eV off the gap in the median, and up to 1.7."]}, "run_times": {"this_calculation": ["VASP, MS2 single point, 2 runs (5 atoms, spin-polarised, light settings): 56 s (49 k-points) and 81 s (32 k-points) on 4 vCPUs (Intel Xeon).", "The learned potential PET-OMat, finite-difference Hessian to precondition DFT's relaxation, 4 runs (5 atoms): 7 to 9 s each on 4 vCPUs, summing to 32 s.", "VASP, MS2 relaxation, 4 runs (5 atoms): from 2.7 min (64 k-points, 4 steps) to 4.8 min (121 k-points, 6 steps) on 4 vCPUs, summing to 15 min.", "VASP, MS2 single point with band energies (5 atoms, 121 k-points, bands at 122 k-points): 4.3 min on 4 vCPUs (Intel Xeon).", "Together these used 88 vCPU-minutes."]}}